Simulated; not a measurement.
{"series": "Wet etching by HF, with 3 further water molecules: Si–Si bonds of a centre with OH in cages cut from silicon", "what_changes": "the site", "about": "These values are gathered from the members' own records, and the series may have further members that aren't given here. A pair of members is compared in the methods that have both. The methods disagree on it if two put it in opposite orders, each by more than any stated margin, and it's otherwise too close to tell if one is within that margin. Signs are counted likewise. A percentage is null where the mean size is within the margin. Agreement between methods doesn't show that they're right.", "quantities": [{"quantity": "the free-energy barrier at 25 °C, in kJ/mol, as the largest rise from the separate reactants, their complex or an intermediate", "methods_and_checks": ["Each cluster is a free molecule, whose name gives the bond that breaks after a dash, or as atoms 1 and 2 of its SMILES, and one step's rate isn't a film's etch rate. The functionals' values are def2-TZVPD single points by PySCF 2.15.1, in SMD water unless another continuum is named, on B3LYP-D4's structures, which a learned potential proposed, and with B3LYP-D4's vibrations. Any CCSD(T) is Psi4 1.11's DLPNO, with MP2's correction to the basis limit and ωB97M-V's solvation. The separate reactants are the cluster alone, and the etchant with its waters, each at 1 mol/L but for water, which is pure. Every method's barrier is along the path whose top is the lowest found by ωB97M-V, though it may start from a minimum beside that path, and every method's highest free energy is on that same path, which needn't be the lowest by the other methods. These calculations missed their check against measurements. ωB97M-V's barriers are 13 kJ/mol (17%) off on average for molecules in water, and order 49 of 53 clearly different pairs rightly, but its differences are about as far off as the measured ones are large. Against films' etch rates it's 27 kJ/mol (30%) off for Si, Ge and their compounds, and 44 (54%) too low for metals' oxides. It orders only 24 of 35 clear pairs of films rightly, and wrongly makes nitride faster than silica in dilute HF, and Ge slower than Si in H₂O₂."], "members": [{"member": "Si(OH)–Si at a corner of a ten-atom cage cut from silicon and capped with H, as on a (111) face", "note": "Associative. Its record lists a doubt.", "ωB97M-V": 86.8, "PBE0-D3(BJ)": 92.7, "r²SCAN-D4": 86.4, "LC-ωPBE-D3(BJ)": 109.0, "ωB97M-V in C-PCM": 98.1}, {"member": "Si(OH)₂–Si on an edge of a ten-atom cage cut from silicon and capped with H, as on a (100) face", "note": "Associative. Its record lists a doubt.", "ωB97M-V": 57.5, "PBE0-D3(BJ)": 61.3, "r²SCAN-D4": 54.6, "LC-ωPBE-D3(BJ)": 78.9, "ωB97M-V in C-PCM": 71.0}, {"member": "Si(OH)–Si across the dimer of a nine-atom cage cut from Si(100) and capped with H", "note": "Associative.", "ωB97M-V": 56.0, "PBE0-D3(BJ)": 62.8, "r²SCAN-D4": 59.0, "LC-ωPBE-D3(BJ)": 77.4, "ωB97M-V in C-PCM": 67.5}, {"member": "Si(OH)–Si under the dimer of a nine-atom cage cut from Si(100) and capped with H", "note": "Associative.", "ωB97M-V": 72.8, "PBE0-D3(BJ)": 78.4, "r²SCAN-D4": 74.2, "LC-ωPBE-D3(BJ)": 93.8, "ωB97M-V in C-PCM": 85.7}], "agreement": {"margin": 4.0, "all methods": {"on_each_member's_sign": {"agree": 4, "disagree": 0}, "on_each_pair's_order": {"agree": 5, "disagree": 0, "too_close_to_tell": 1}}, "PBE0-D3(BJ) against ωB97M-V": {"on_each_member's_sign": {"agree": 4, "disagree": 0}, "on_each_pair's_order": {"agree": 5, "disagree": 0, "too_close_to_tell": 1}, "mean_difference": 5.53, "mean_absolute_difference_as_percent_of_the_mean_size": 8.1, "mean_absolute_difference_in_changes_between_members_as_percent_of_their_mean_size": 8.6}, "r²SCAN-D4 against ωB97M-V": {"on_each_member's_sign": {"agree": 4, "disagree": 0}, "on_each_pair's_order": {"agree": 5, "disagree": 0, "too_close_to_tell": 1}, "mean_difference": 0.275, "mean_absolute_difference_as_percent_of_the_mean_size": 2.8, "mean_absolute_difference_in_changes_between_members_as_percent_of_their_mean_size": 18.1}, "LC-ωPBE-D3(BJ) against ωB97M-V": {"on_each_member's_sign": {"agree": 4, "disagree": 0}, "on_each_pair's_order": {"agree": 5, "disagree": 0, "too_close_to_tell": 1}, "mean_difference": 21.5, "mean_absolute_difference_as_percent_of_the_mean_size": 31.5, "mean_absolute_difference_in_changes_between_members_as_percent_of_their_mean_size": 3.3}, "ωB97M-V in C-PCM against ωB97M-V": {"on_each_member's_sign": {"agree": 4, "disagree": 0}, "on_each_pair's_order": {"agree": 5, "disagree": 0, "too_close_to_tell": 1}, "mean_difference": 12.3, "mean_absolute_difference_as_percent_of_the_mean_size": 18.0, "mean_absolute_difference_in_changes_between_members_as_percent_of_their_mean_size": 7.4}}}, {"quantity": "the path's highest free energy above the separate reactants at 25 °C, in kJ/mol", "methods_and_checks": ["Each cluster is a free molecule, whose name gives the bond that breaks after a dash, or as atoms 1 and 2 of its SMILES, and one step's rate isn't a film's etch rate. The functionals' values are def2-TZVPD single points by PySCF 2.15.1, in SMD water unless another continuum is named, on B3LYP-D4's structures, which a learned potential proposed, and with B3LYP-D4's vibrations. Any CCSD(T) is Psi4 1.11's DLPNO, with MP2's correction to the basis limit and ωB97M-V's solvation. The separate reactants are the cluster alone, and the etchant with its waters, each at 1 mol/L but for water, which is pure. Every method's barrier is along the path whose top is the lowest found by ωB97M-V, though it may start from a minimum beside that path, and every method's highest free energy is on that same path, which needn't be the lowest by the other methods. These calculations missed their check against measurements. ωB97M-V's barriers are 13 kJ/mol (17%) off on average for molecules in water, and order 49 of 53 clearly different pairs rightly, but its differences are about as far off as the measured ones are large. Against films' etch rates it's 27 kJ/mol (30%) off for Si, Ge and their compounds, and 44 (54%) too low for metals' oxides. It orders only 24 of 35 clear pairs of films rightly, and wrongly makes nitride faster than silica in dilute HF, and Ge slower than Si in H₂O₂."], "members": [{"member": "Si(OH)–Si at a corner of a ten-atom cage cut from silicon and capped with H, as on a (111) face", "ωB97M-V": 86.8, "PBE0-D3(BJ)": 92.7, "r²SCAN-D4": 86.4, "LC-ωPBE-D3(BJ)": 109.0, "ωB97M-V in C-PCM": 98.1}, {"member": "Si(OH)₂–Si on an edge of a ten-atom cage cut from silicon and capped with H, as on a (100) face", "ωB97M-V": 57.5, "PBE0-D3(BJ)": 61.3, "r²SCAN-D4": 54.6, "LC-ωPBE-D3(BJ)": 78.9, "ωB97M-V in C-PCM": 71.0}, {"member": "Si(OH)–Si across the dimer of a nine-atom cage cut from Si(100) and capped with H", "ωB97M-V": 56.0, "PBE0-D3(BJ)": 62.8, "r²SCAN-D4": 59.0, "LC-ωPBE-D3(BJ)": 77.4, "ωB97M-V in C-PCM": 67.5}, {"member": "Si(OH)–Si under the dimer of a nine-atom cage cut from Si(100) and capped with H", "ωB97M-V": 72.8, "PBE0-D3(BJ)": 78.4, "r²SCAN-D4": 74.2, "LC-ωPBE-D3(BJ)": 93.8, "ωB97M-V in C-PCM": 85.7}], "agreement": {"margin": 4.0, "all methods": {"on_each_member's_sign": {"agree": 4, "disagree": 0}, "on_each_pair's_order": {"agree": 5, "disagree": 0, "too_close_to_tell": 1}}, "PBE0-D3(BJ) against ωB97M-V": {"on_each_member's_sign": {"agree": 4, "disagree": 0}, "on_each_pair's_order": {"agree": 5, "disagree": 0, "too_close_to_tell": 1}, "mean_difference": 5.53, "mean_absolute_difference_as_percent_of_the_mean_size": 8.1, "mean_absolute_difference_in_changes_between_members_as_percent_of_their_mean_size": 8.6}, "r²SCAN-D4 against ωB97M-V": {"on_each_member's_sign": {"agree": 4, "disagree": 0}, "on_each_pair's_order": {"agree": 5, "disagree": 0, "too_close_to_tell": 1}, "mean_difference": 0.275, "mean_absolute_difference_as_percent_of_the_mean_size": 2.8, "mean_absolute_difference_in_changes_between_members_as_percent_of_their_mean_size": 18.1}, "LC-ωPBE-D3(BJ) against ωB97M-V": {"on_each_member's_sign": {"agree": 4, "disagree": 0}, "on_each_pair's_order": {"agree": 5, "disagree": 0, "too_close_to_tell": 1}, "mean_difference": 21.5, "mean_absolute_difference_as_percent_of_the_mean_size": 31.5, "mean_absolute_difference_in_changes_between_members_as_percent_of_their_mean_size": 3.3}, "ωB97M-V in C-PCM against ωB97M-V": {"on_each_member's_sign": {"agree": 4, "disagree": 0}, "on_each_pair's_order": {"agree": 5, "disagree": 0, "too_close_to_tell": 1}, "mean_difference": 12.3, "mean_absolute_difference_as_percent_of_the_mean_size": 18.0, "mean_absolute_difference_in_changes_between_members_as_percent_of_their_mean_size": 7.4}}}, {"quantity": "the free energy of the whole reaction with the neutral reagent, between separate molecules with no explicit water at 25 °C, in kJ/mol", "methods_and_checks": ["Each cluster is a free molecule, whose name gives the bond that breaks after a dash, or as atoms 1 and 2 of its SMILES, and one step's rate isn't a film's etch rate. The functionals' values are def2-TZVPD single points by PySCF 2.15.1, in SMD water unless another continuum is named, on B3LYP-D4's structures, which a learned potential proposed, and with B3LYP-D4's vibrations. Any CCSD(T) is Psi4 1.11's DLPNO, with MP2's correction to the basis limit and ωB97M-V's solvation. The separate reactants are the cluster alone, and the etchant with its waters, each at 1 mol/L but for water, which is pure.", "Against eight measured equilibria, ωB97M-V's net reactions are 28 kJ/mol (109%) too favourable for the four in which HF replaces a borate's OH, and 6 (47%) off on average for the rest.", "Against the NBS tables (Wagman et al., J. Phys. Chem. Ref. Data 11, Suppl. 2, 1982), ωB97M-V in SMD hydrates a lone HF 14 kJ/mol (43%) too weakly, and a water 4 kJ/mol (16%) too strongly, which by itself makes the side with HF too high."], "members": [{"member": "Si(OH)–Si at a corner of a ten-atom cage cut from silicon and capped with H, as on a (111) face", "ωB97M-V": -91.9, "PBE0-D3(BJ)": -67.5, "r²SCAN-D4": -83.9, "LC-ωPBE-D3(BJ)": -76.0, "CCSD(T)": -79.9, "ωB97M-V in C-PCM": -90.2}, {"member": "Si(OH)₂–Si on an edge of a ten-atom cage cut from silicon and capped with H, as on a (100) face", "ωB97M-V": -111.2, "PBE0-D3(BJ)": -87.9, "r²SCAN-D4": -109.1, "LC-ωPBE-D3(BJ)": -92.9, "CCSD(T)": -101.7, "ωB97M-V in C-PCM": -108.2}, {"member": "Si(OH)–Si across the dimer of a nine-atom cage cut from Si(100) and capped with H", "ωB97M-V": -107.1, "PBE0-D3(BJ)": -84.9, "r²SCAN-D4": -102.9, "LC-ωPBE-D3(BJ)": -94.4, "CCSD(T)": -96.8, "ωB97M-V in C-PCM": -107.3}, {"member": "Si(OH)–Si under the dimer of a nine-atom cage cut from Si(100) and capped with H", "ωB97M-V": -105.1, "PBE0-D3(BJ)": -81.9, "r²SCAN-D4": -100.0, "LC-ωPBE-D3(BJ)": -91.3, "CCSD(T)": -94.1, "ωB97M-V in C-PCM": -105.2}], "agreement": {"margin": 4.0, "all methods": {"on_each_member's_sign": {"agree": 4, "disagree": 0}, "on_each_pair's_order": {"agree": 3, "disagree": 0, "too_close_to_tell": 3}}, "PBE0-D3(BJ) against ωB97M-V": {"on_each_member's_sign": {"agree": 4, "disagree": 0}, "on_each_pair's_order": {"agree": 4, "disagree": 0, "too_close_to_tell": 2}, "mean_difference": 23.3, "mean_absolute_difference_as_percent_of_the_mean_size": 22.4, "mean_absolute_difference_in_changes_between_members_as_percent_of_their_mean_size": 11.2}, "r²SCAN-D4 against ωB97M-V": {"on_each_member's_sign": {"agree": 4, "disagree": 0}, "on_each_pair's_order": {"agree": 5, "disagree": 0, "too_close_to_tell": 1}, "mean_difference": 4.85, "mean_absolute_difference_as_percent_of_the_mean_size": 4.7, "mean_absolute_difference_in_changes_between_members_as_percent_of_their_mean_size": 31.1}, "LC-ωPBE-D3(BJ) against ωB97M-V": {"on_each_member's_sign": {"agree": 4, "disagree": 0}, "on_each_pair's_order": {"agree": 3, "disagree": 0, "too_close_to_tell": 3}, "mean_difference": 15.2, "mean_absolute_difference_as_percent_of_the_mean_size": 14.6, "mean_absolute_difference_in_changes_between_members_as_percent_of_their_mean_size": 31.6}, "CCSD(T) against ωB97M-V": {"on_each_member's_sign": {"agree": 4, "disagree": 0}, "on_each_pair's_order": {"agree": 5, "disagree": 0, "too_close_to_tell": 1}, "mean_difference": 10.7, "mean_absolute_difference_as_percent_of_the_mean_size": 10.3, "mean_absolute_difference_in_changes_between_members_as_percent_of_their_mean_size": 13.7}, "ωB97M-V in C-PCM against ωB97M-V": {"on_each_member's_sign": {"agree": 4, "disagree": 0}, "on_each_pair's_order": {"agree": 3, "disagree": 0, "too_close_to_tell": 3}, "mean_difference": 1.1, "mean_absolute_difference_as_percent_of_the_mean_size": 1.2, "mean_absolute_difference_in_changes_between_members_as_percent_of_their_mean_size": 19.0}}}]}